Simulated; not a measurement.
{"material": "amorphous In₄₁Sn₂₃Ga₁₉W₁₇ oxide", "nominal_atomic_percent": {"Ga": 6.62, "In": 14.29, "O": 65.16, "Sn": 8.01, "W": 5.92}, "how_its_cells_were_made": "The learned potential PET-MAD-S 1.6 cooled 6 melts of about 100 atoms (starting temperature 2900 to 4000 K) at 65 to 220 K/ps, with its pressure corrected to DFT's, to 45% of their starting temperature, and then to 300 K in a few ps. VASP, in r²SCAN+rVV10 without spin, then relaxed each glass's atoms and volume at 0 K. Springs kept the hot anions from pairing. So fast a quench leaves more disorder than a real glass has, and the composition may really crystallise or unmix.", "cell": "Number 5 of 6. One cell's values scatter about the glass's.", "atoms_in_the_cell": {"Ga": 7, "In": 13, "O": 64, "Sn": 8, "W": 6}, "structure": {"method": "A learned potential's quench, last relaxed in r²SCAN+rVV10 by our DFT code.", "cubic_cell_side_angstrom": 10.844, "positions_angstrom": {"Ga": [[5.25, 4.47, 4.37], [2.62, 4.95, 9.39], [1.42, 9.36, 9.19], [0.23, 3.79, 3.03], [10.23, 1.1, 8.74], [6.35, 9.92, 9.67], [9.89, 8.63, 3.7]], "In": [[8.03, 8.38, 7.77], [8.38, 3.16, 4.49], [2.59, 1.89, 8.92], [3.33, 1.65, 3.34], [7.66, 5.27, 7.4], [9.83, 5.94, 5.18], [10.49, 6.69, 8.75], [6.78, 8.15, 4.84], [0.53, 7.0, 1.21], [7.57, 3.52, 9.8], [4.58, 6.55, 6.68], [9.48, 9.23, 0.02], [10.81, 3.76, 10.21]], "O": [[6.96, 4.62, 3.66], [2.98, 8.53, 10.06], [10.52, 9.92, 4.96], [3.31, 4.96, 5.58], [1.99, 3.16, 2.93], [8.87, 4.31, 6.08], [9.67, 0.93, 7.01], [4.22, 2.82, 1.62], [10.09, 3.02, 1.41], [3.97, 8.69, 6.97], [5.24, 6.67, 4.64], [9.3, 6.83, 7.02], [5.68, 4.45, 6.26], [1.8, 0.39, 3.53], [0.63, 2.43, 8.68], [7.73, 1.85, 2.75], [10.3, 8.67, 1.96], [10.28, 2.27, 4.06], [4.58, 2.27, 9.61], [7.36, 9.46, 0.42], [7.98, 10.36, 8.85], [0.93, 8.28, 7.7], [9.4, 4.77, 3.32], [2.8, 7.58, 4.99], [4.98, 2.54, 4.25], [0.73, 4.67, 4.76], [7.0, 2.27, 8.0], [9.24, 2.1, 10.1], [0.95, 5.59, 9.9], [7.59, 9.62, 6.18], [2.34, 7.45, 2.28], [7.37, 1.52, 5.37], [6.62, 7.09, 6.85], [0.29, 7.47, 4.57], [7.4, 4.42, 0.95], [3.98, 5.36, 2.98], [3.62, 5.62, 0.04], [3.71, 6.35, 8.56], [9.47, 0.24, 1.3], [2.15, 3.39, 10.6], [4.59, 8.76, 3.25], [3.08, 3.83, 7.95], [8.82, 7.76, 9.52], [1.0, 5.1, 1.79], [2.72, 10.66, 8.57], [4.79, 7.66, 1.01], [5.72, 8.1, 9.35], [3.99, 1.6, 7.08], [5.55, 10.57, 7.98], [7.0, 9.8, 3.44], [0.93, 5.28, 7.3], [6.86, 7.05, 2.19], [7.06, 1.8, 0.24], [8.57, 7.37, 4.13], [4.85, 10.7, 5.31], [5.01, 10.41, 0.02], [6.15, 4.65, 8.81], [0.0, 10.52, 9.65], [5.08, 0.44, 2.35], [9.32, 6.26, 1.23], [0.47, 8.13, 10.34], [9.15, 4.75, 9.14], [1.57, 2.42, 5.99], [2.1, 10.48, 6.07]], "Sn": [[5.1, 1.49, 0.51], [5.16, 3.14, 7.75], [2.86, 4.31, 1.5], [1.23, 8.71, 5.8], [5.94, 9.22, 1.76], [0.58, 0.91, 4.99], [7.68, 0.58, 7.12], [6.18, 0.79, 4.0]], "W": [[4.27, 7.37, 10.13], [3.65, 7.23, 3.44], [4.01, 10.49, 6.94], [1.79, 4.22, 6.17], [8.74, 1.78, 1.22], [7.94, 5.63, 2.17]]}}, "density": {"method": "The volume that VASP's r²SCAN+rVV10 gave after the learned potential's quench.", "known_error": "It was 4% from the measured density (root mean square) in 45 oxide glasses and dense films.", "g_per_cm3": 6.59}, "thermal_conductivity": {"method": "Calculated by the harmonic theory of Allen and Feldman, in r²SCAN+rVV10 without spin, by our plane-wave PAW DFT code. That relaxed the cell's atoms again at its volume, to 0.003 eV/Å, and found its force constants by perturbation theory, at 500 eV and Γ. They were interpolated to 4×4×4 wavevectors, with the long-ranged forces of the Born charges. A mode's diffusivity sums its couplings to the others by the heat flux, and we gave that sum's delta function a Gaussian's standard deviation of 1.1 meV, which is four spacings of the lower half of the modes. The modes have Bose–Einstein statistics, and the structure is frozen at every temperature. Anharmonicity, the long free paths of sound waves, any electrons' heat and a film's interfaces are left out.", "known_error": "It usually reads low, and it failed its check on films. For about 55 bulk oxide glasses at room temperature, it gave a median 0.8 of the measured value, and 0.65 to 1.1 for eight in ten. About a quarter of those were measured as diffusivities, which we multiplied by our own heat capacities. For 19 oxide and nitride films the median was 0.8 too, but that range was 0.5 to 1.6, and it predicted the changes between one laboratory's films no better than assuming none. In–Zn and In–Ga–Zn oxides read 0.45 to 0.75, and no oxide of Hf or Zr could be checked. Other temperatures are nearly unchecked, and the cold values can be much lower still, as Si₃N₄'s was at 100 K.", "at_300_k_w_per_m_k": 0.759, "along_x_y_and_z_at_300_k_w_per_m_k": [0.752, 0.748, 0.778], "by_temperature_w_per_m_k": {"100 K": 0.422, "150 K": 0.557, "200 K": 0.65, "250 K": 0.714, "300 K": 0.759, "400 K": 0.815, "500 K": 0.847, "600 K": 0.865}}, "dielectric_response": {"method": "Perturbation theory in r²SCAN+rVV10 by our DFT code, on a shifted 2×2×2 mesh, with the ions' part from the harmonic modes at Γ. One soft mode can dominate that part in a cell.", "known_error": "These weren't themselves checked against measurements. In 356 oxide cells both constants were a median 2% above those of a method in VASP, whose static constant erred by about 25% against measured oxides. That one was 1.6 to 1.8 times too high for five of nine films with much La or Zr, and only 0.4 to 0.6 of the four highest measured constants, those of Nb₂O₅, SrTa₂O₆, LaLuO₃ and a bismuth borate.", "electronic_dielectric_constant": 4.21, "static_dielectric_constant": 17.7, "mean_born_charges_e": {"Ga": 3.24, "In": 3.4, "O": -2.11, "Sn": 4.29, "W": 5.66}}, "notes_on_the_results": {"remarks": ["1 of the 6 melts showed Bragg peaks at first, and ended amorphous only when cooled again, faster."]}, "run_times": ["r²SCAN+rVV10 relaxation, perturbation theory with a field and Allen–Feldman sums in our DFT code (98 atoms): 634 s on 16 vCPUs (AMD EPYC)."]}